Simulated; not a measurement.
{"formula": "Cs2LiLuCl6", "space_group": "Fm-3m", "property": "band gap under pressure", "method": {"name": "r²SCAN+rVV10, from cells of slightly less and more volume with the shape and atoms relaxed, at 0 K", "program": "dft", "known_error": "In our tests of r²SCAN on nine mostly stiff crystals without moments, the gap's dE/d ln V was on average 1.0 eV from the measured one and its dE/dP 7 meV per GPa, though a soft crystal's error per GPa can be many times that."}, "notes": ["The remaining notes are on the crystal's structure and ground state.", "The gap of a halide in r²SCAN+rVV10 is typically 25 to 35% too narrow, by our tests."], "values": {"gap_slope_with_pressure_meV_per_GPa": -38.5, "gap_slope_with_log_volume_eV": 1.04, "least_direct_gap_slope_with_log_volume_eV": 1.04, "hydrostatic_bulk_modulus_GPa": 27.0}, "structure": {"cell": {"a": 10.306}, "sites": [["Cs", "8c", 0.25, 0.25, 0.25], ["Li", "4a", 0, 0, 0], ["Lu", "4b", 0.5, 0.5, 0.5], ["Cl", "24e", 0.2502, 0, 0]], "relaxed_in": "r²SCAN+rVV10", "starting_structure": "a calculated one from the Materials Project"}, "ground_state": {"method": "r²SCAN+rVV10", "program": "dft", "energy_above_hull_meV_per_atom": 0, "band_gap_eV": 5.78, "magnetic_order": "none"}, "notes_on_the_results": {"notes": ["With 2% less and more volume (steps of 0.02 in ln V), and the shape and atoms relaxed, the pressure changes by +0.57 and −0.51 GPa, which is a bulk modulus of 27.0 GPa.", "The r²SCAN+rVV10 gap changes by −21 meV when squeezed and by +20 meV when stretched, so dE/d ln V is 1.04 eV and dE/dP is −38.5 meV per GPa.", "The gap stays direct, so the least direct gap has nearly the same slope."]}, "run_times": {"this_property": ["r²SCAN+rVV10 relaxation in a fixed cell, 3 runs (10 atoms, 5×5×5 k-mesh): from 10 s (1 step) to 19 s (3 steps) on 4 vCPUs (AMD EPYC), summing to 46 s.", "r²SCAN+rVV10 single point with band energies, 3 runs (10 atoms, bands at 8 k-points): from 6 s (3×3×3 k-mesh) to 7 s (4×4×4 k-mesh) on 4 vCPUs (AMD EPYC), summing to 20 s.", "Together these used 4.4 vCPU-minutes."]}}